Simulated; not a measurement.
{"material": "Pnma NiGe(011) on Fm-3m TbAs(100)", "family": "joints between two conductors", "design": {"substrate": "TbAs", "film": "NiGe", "fit": 1}, "method": "One abrupt interface between two stoichiometric slabs in vacuum, at 0 K, with the film strained to the substrate. Indices are on the axes of each space group's standard setting. Each crystal was relaxed beforehand in r²SCAN+rVV10 in VASP. The learned potential PET-MAD ranked its faces and endings, and with D3 chose the arrangement, and but for magnetic metals and some other magnets set the film's thinning and inner displacements and each slab's far face, which DFT holds as they are. r²SCAN+rVV10 in our DFT code (PAW, 480 eV, dipole correction) relaxed up to 6 Å on each side of the interface, and the same atoms of each slab alone, for up to three pairs of endings. The values are those of the pair with the highest work of separation less the cost of its two cuts, which is the potential's less what the bare slabs gain in DFT.", "check_against_measurements": {"summary": "The works were compared with published values for 30 pairs. The 6 pairs of solid elements, whose values rest on estimated surface energies, were 0.27 J/m² off (root mean square), but the 24 of a metal on a carbide, nitride or boride, mostly measured as liquid drops and then raised by 28% (the median by which the solid metals' calculated surface energies exceed their liquids' measured surface tensions), were 1.3 J/m² too high on average, and their differences hardly beat predicting none (1.15 against 1.26 J/m²). The work functions of 41 faces, nearly all of elements, were 0.31 eV off, and 0.11 eV too low on average. Works between other compounds, and the distance, are unchecked. About a fifth of the library was added after this comparison: most of its magnets, ordered alloys and semimetals, every crystal of over 24 atoms, and those with Pr, Nd or a noble gas.", "properties": {"work of separation": {"bar": "missed, with an error in a change of 1.18 J/m², against a bar of 0.45 and 1.44 for predicting no change", "least_change_taken_as_resolved": "1.45 J/m²"}, "contact potential": {"bar": "missed, with an error in a change of 0.41 eV, against a bar of 0.30 and 0.82 for predicting no change", "least_change_taken_as_resolved": "0.45 eV"}}}, "known_limit": "Where our DFT code holds a lanthanide's 4f shell in the core, it uses pslibrary's PAW files with an added f projector. That projector was set by agreement with VASP, so a repeat in VASP isn't wholly independent.", "warnings": ["The 4f electrons of Tb are held in the core, as for a trivalent atom, by pslibrary's PAW files with an added f projector that was set by agreement with VASP.", "Nothing tests how far the two crystals would react in time, or whether this interface could be grown. Other faces, endings or oxygen contents can give very different values."], "caution": "Some of these results are doubtful; see the notes after them.", "substrate": {"formula": "TbAs", "space_group": "Fm-3m", "lattice_lengths_A": [5.824, 5.824, 5.824], "face": "(100)", "cells_in_the_ending": 1, "outer_planes_before_relaxing": "TbAs, TbAs at 2.9 Å", "on_the_relaxed_bare_face": "each element's outermost atom lies at a depth of 0.0 Å for As and 0.1 Å for Tb", "bare_work_function_eV": 3.99}, "film": {"formula": "NiGe", "space_group": "Pnma", "lattice_lengths_A": [5.315, 3.426, 5.777], "face": "(011)", "cells_in_the_ending": 1, "outer_planes_before_relaxing": "Ge₂, Ni₂ at 0.8 Å, Ni₂ at 1.2 Å, Ge₂ at 2.0 Å", "on_the_relaxed_bare_face": "each element's outermost atom lies at a depth of 0.0 Å for Ge and 0.9 Å for Ni", "note": "The lattice lengths are the unstrained crystal's, and the bare levels the strained film's.", "bare_work_function_eV": 4.85}, "fit": "4 cells of NiGe(011) on 8 of TbAs(100), with [1-11] along [011], in 135.7 Å² and 192 atoms; the film is strained by −0.9% and −4.2% in the plane and +3.4% along its normal", "values": {"work_of_separation_J_per_m2": 1.3, "shortest_distance_across_A": 2.43, "contact_potential_eV": 0.86}, "standard_errors": {}, "definitions": {"work_of_separation_J_per_m2": "The energy to part the interface into two relaxed slabs, with the film still strained.", "shortest_distance_across_A": "The shortest distance between an atom of the substrate and one of the film.", "contact_potential_eV": "The film's work function less the substrate's, on the bare faces that join."}, "search": ["the learned potential PET-MAD, with D3's dispersion, relaxed 32 placings, and has a work of separation of 1.30 J/m² for this one", "TbAs ends, before relaxing and in one cell of its face, in TbAs, TbAs at 2.9 Å", "NiGe ends, before relaxing and in one cell of its face, in Ge₂, Ni₂ at 0.8 Å, Ni₂ at 1.2 Å, Ge₂ at 2.0 Å", "the potential has no spin, and was given Y in place of Tb"], "other_endings": [], "bonding": "shortest distance across 2.43 Å (Ge–As, the film's atom first); contacts within 1.17 times their covalent radii and 0.7 Å of both atoms' shortest: Ge–As 4.4 per nm² at 2.43–2.61 Å, Ni–As 2.2 per nm² at 2.53–2.82 Å, Ge–Tb 5.9 per nm² at 2.81–3.38 Å, Ni–Tb 8.8 per nm² at 3.05–3.63 Å", "structure": {"cell_A": [[-8.236, 0.0, 0.0], [-4.118, -16.473, 0.0], [0.0, 0.0, 35.84]], "symbols": "Tb As Tb As Tb As Tb As Tb As Tb As Tb As Tb As Tb As Tb As Tb As Tb As Tb As Tb As Tb As Tb As Tb As Tb As Tb As Tb As Tb As Tb As Tb As Tb As Tb As Tb As Tb As Tb As Tb As Tb As Tb As Tb As Ge Ge Ni Ni Ni Ni Ge Ge Ge Ge Ni Ni Ni Ni Ge Ge Ge Ge Ni Ni Ni Ni Ge Ge Ge Ge Ni Ni Ni Ni Ge Ge Ge Ge Ni Ni Ni Ni Ge Ge Ge Ge Ni Ni Ni Ni Ge Ge Ge Ge Ni Ni Ni Ni Ge Ge Ge Ge Ni Ni Ni Ni Ge Ge Ge Ge Ni Ni Ni Ni Ge Ge Ge Ge Ni Ni Ni Ni Ge Ge Ge Ge Ni Ni Ni Ni Ge Ge Ge Ge Ni Ni Ni Ni Ge Ge Ge Ge Ni Ni Ni Ni Ge Ge Ge Ge Ni Ni Ni Ni Ge Ge Ge Ge Ni Ni Ni Ni Ge Ge Ge Ge Ni Ni Ni Ni Ge Ge", "substrate_atoms": 64, "positions_from_the_learned_potential_A": [[-6.18, -10.29, 7.11], [-8.24, -12.35, 6.97], [-8.24, -12.35, 9.9], [-6.18, -10.29, 9.93], [-6.15, -10.32, 12.75], [-8.22, -8.25, 12.78], [-8.19, -12.28, 15.68], [-6.11, -10.26, 15.58], [-6.18, -6.17, 7.11], [-8.24, -8.23, 6.97], [-8.24, -8.23, 9.9], [-6.18, -6.17, 9.93], [-6.18, -6.14, 12.73], [-8.23, -4.1, 12.88], [-8.2, -8.3, 15.59], [-6.23, -6.21, 15.51], [-6.18, -2.05, 7.11], [-8.24, -4.11, 6.97], [-8.24, -4.11, 9.9], [-6.18, -2.06, 9.93], [-6.17, -2.05, 12.88], [-4.13, -16.47, 12.78], [-8.25, -4.11, 15.96], [-6.23, -2.05, 15.98], [-10.3, -10.29, 7.11], [-4.12, -12.35, 6.97], [-4.12, -12.35, 9.9], [-10.3, -10.29, 9.93], [-10.33, -10.29, 12.78], [-4.12, -8.21, 12.81], [-4.06, -12.38, 15.83], [-10.3, -10.27, 15.65], [-2.06, -6.17, 7.11], [-4.12, -8.23, 6.97], [-4.12, -8.23, 9.9], [-2.06, -6.17, 9.93], [-2.01, -6.17, 12.8], [-4.11, -4.11, 12.79], [-4.15, -8.16, 15.66], [-2.06, -6.19, 15.7], [-2.06, -2.05, 7.11], [-4.12, -4.11, 6.97], [-4.12, -4.11, 9.9], [-2.06, -2.06, 9.93], [-2.05, -2.04, 12.78], [-8.24, -16.47, 12.94], [-4.18, -4.18, 15.62], [-2.08, -2.09, 15.6], [-6.18, -14.41, 7.11], [-8.24, -16.47, 6.97], [-8.24, -16.47, 9.9], [-6.18, -14.41, 9.93], [-6.19, -14.41, 12.88], [-8.25, -12.35, 12.82], [-4.13, -0.02, 16.11], [-6.12, -14.37, 15.95], [-10.3, -14.41, 7.11], [-4.12, -16.47, 6.97], [-4.12, -16.47, 9.9], [-10.3, -14.41, 9.93], [-10.3, -14.44, 12.77], [-4.12, -12.37, 12.86], [-4.13, -16.46, 15.61], [-10.28, -14.4, 15.57], [-3.03, -6.5, 28.87], [-0.94, -3.77, 28.86], [-7.12, -4.31, 27.97], [-8.17, -8.44, 27.99], [-9.27, -5.91, 27.77], [-8.14, -1.9, 27.75], [-10.16, -7.97, 26.92], [-7.22, -6.43, 26.93], [-7.53, -3.31, 25.92], [-2.18, -4.94, 25.92], [-8.35, -5.36, 25.04], [-4.32, -5.27, 25.04], [-2.37, -7.02, 24.73], [-1.29, -2.96, 24.73], [-6.32, -4.93, 23.82], [-8.55, -7.46, 23.83], [-8.88, -4.38, 22.92], [-3.57, -5.98, 22.91], [-9.75, -6.42, 22.04], [-5.68, -6.37, 22.01], [-6.83, -3.96, 21.76], [-2.65, -4.07, 21.71], [-7.69, -6.0, 20.86], [-9.93, -8.5, 20.86], [-1.96, -5.48, 19.88], [-7.7, -2.88, 19.77], [-5.93, -3.22, 18.22], [-7.02, -7.37, 18.96], [-8.05, -4.94, 18.79], [-3.91, -4.9, 18.71], [-9.12, -6.81, 17.93], [-6.01, -5.53, 17.86], [-8.18, -10.61, 28.87], [-6.09, -7.89, 28.86], [-4.04, -8.43, 27.97], [-5.08, -12.55, 27.99], [-6.18, -10.03, 27.77], [-5.06, -6.02, 27.75], [-7.07, -12.09, 26.92], [-4.13, -10.55, 26.93], [-4.44, -7.42, 25.92], [-7.33, -9.06, 25.92], [-5.26, -9.48, 25.04], [-9.47, -9.39, 25.04], [-7.52, -11.14, 24.73], [-6.44, -7.07, 24.73], [-3.23, -9.05, 23.82], [-5.46, -11.58, 23.83], [-5.79, -8.53, 22.91], [-8.68, -10.12, 22.91], [-6.64, -10.56, 21.96], [-10.81, -10.5, 22.02], [-3.76, -8.08, 21.7], [-7.78, -8.17, 21.69], [-4.57, -10.14, 20.84], [-6.76, -12.64, 20.73], [-7.05, -9.55, 19.8], [-4.88, -6.94, 19.83], [-2.85, -7.49, 18.98], [-3.91, -11.53, 18.93], [-4.93, -9.07, 18.79], [-9.04, -9.03, 18.76], [-5.96, -11.0, 17.91], [-2.87, -9.67, 17.93], [-5.09, -14.73, 28.87], [-3.0, -12.01, 28.86], [-9.18, -12.55, 27.97], [-6.11, -0.2, 27.99], [-11.33, -14.15, 27.77], [-10.2, -10.14, 27.75], [-12.22, -16.21, 26.92], [-9.27, -14.66, 26.93], [-9.59, -11.54, 25.92], [-4.24, -13.18, 25.92], [-10.41, -13.6, 25.04], [-6.38, -13.51, 25.04], [-4.43, -15.26, 24.73], [-3.35, -11.19, 24.73], [-8.38, -13.17, 23.82], [-10.61, -15.69, 23.83], [-10.9, -12.65, 22.91], [-5.58, -14.22, 22.91], [-11.79, -14.69, 21.96], [-7.67, -14.6, 22.0], [-8.85, -12.21, 21.66], [-4.66, -12.29, 21.7], [-9.71, -14.27, 20.91], [-7.83, -0.24, 20.61], [-4.04, -13.7, 19.8], [-9.98, -11.04, 19.83], [-7.96, -11.64, 18.93], [-9.01, -15.67, 19.1], [-10.12, -13.16, 18.93], [-5.92, -13.28, 18.45], [-10.92, -15.1, 17.9], [-8.14, -13.87, 18.0], [-6.12, -2.38, 28.87], [-8.15, -16.12, 28.86], [-1.98, -0.19, 27.97], [-3.02, -4.32, 27.99], [-4.12, -1.8, 27.77], [-7.11, -14.26, 27.75], [-5.01, -3.85, 26.92], [-2.07, -2.31, 26.93], [-6.5, -15.66, 25.92], [-5.27, -0.82, 25.92], [-3.2, -1.24, 25.04], [-7.41, -1.15, 25.04], [-5.46, -2.91, 24.73], [-8.49, -15.31, 24.73], [-1.17, -0.81, 23.82], [-3.4, -3.34, 23.83], [-3.72, -0.27, 22.92], [-6.66, -1.85, 22.92], [-4.63, -2.32, 22.02], [-8.7, -2.25, 21.89], [-5.74, -16.33, 21.69], [-9.85, -16.43, 21.68], [-2.56, -1.88, 20.99], [-4.82, -4.32, 20.76], [-5.11, -1.4, 19.81], [-6.79, -15.16, 19.84], [-4.84, -15.72, 18.67], [-1.74, -3.27, 19.27], [-2.91, -0.79, 19.0], [-6.97, -0.91, 18.36], [-3.61, -2.71, 17.99], [-1.02, -1.51, 17.92]], "relaxed_positions_A": [[-6.18, -10.29, 7.11], [-8.24, -12.35, 6.97], [-8.24, -12.35, 9.9], [-6.18, -10.29, 9.93], [-6.16, -10.33, 12.76], [-8.22, -8.25, 12.78], [-8.18, -12.31, 15.69], [-6.13, -10.26, 15.61], [-6.18, -6.17, 7.11], [-8.24, -8.23, 6.97], [-8.24, -8.23, 9.9], [-6.18, -6.17, 9.93], [-6.18, -6.15, 12.74], [-8.22, -4.11, 12.86], [-8.21, -8.3, 15.59], [-6.2, -6.23, 15.56], [-6.18, -2.05, 7.11], [-8.24, -4.11, 6.97], [-8.24, -4.11, 9.9], [-6.18, -2.06, 9.93], [-6.17, -2.05, 12.88], [-4.12, -16.47, 12.78], [-8.24, -4.11, 15.88], [-6.21, -2.06, 15.99], [-10.3, -10.29, 7.11], [-4.12, -12.35, 6.97], [-4.12, -12.35, 9.9], [-10.3, -10.29, 9.93], [-10.32, -10.3, 12.78], [-4.11, -8.23, 12.8], [-4.07, -12.38, 15.82], [-10.29, -10.29, 15.68], [-2.06, -6.17, 7.11], [-4.12, -8.23, 6.97], [-4.12, -8.23, 9.9], [-2.06, -6.17, 9.93], [-2.02, -6.17, 12.79], [-4.1, -4.11, 12.79], [-4.12, -8.17, 15.65], [-2.05, -6.19, 15.71], [-2.06, -2.05, 7.11], [-4.12, -4.11, 6.97], [-4.12, -4.11, 9.9], [-2.06, -2.06, 9.93], [-2.05, -2.04, 12.79], [-8.23, -16.47, 12.92], [-4.16, -4.17, 15.61], [-2.05, -2.09, 15.61], [-6.18, -14.41, 7.11], [-8.24, -16.47, 6.97], [-8.24, -16.47, 9.9], [-6.18, -14.41, 9.93], [-6.19, -14.41, 12.87], [-8.25, -12.35, 12.82], [-4.11, -0.02, 16.05], [-6.1, -14.39, 15.94], [-10.3, -14.41, 7.11], [-4.12, -16.47, 6.97], [-4.12, -16.47, 9.9], [-10.3, -14.41, 9.93], [-10.29, -14.43, 12.79], [-4.12, -12.37, 12.85], [-4.12, -16.47, 15.61], [-10.28, -14.4, 15.61], [-3.05, -6.49, 28.91], [-0.96, -3.77, 28.9], [-7.15, -4.31, 28.01], [-8.19, -8.43, 28.04], [-9.29, -5.91, 27.81], [-8.16, -1.9, 27.79], [-10.18, -7.97, 26.96], [-7.24, -6.42, 26.97], [-7.55, -3.3, 25.96], [-2.2, -4.94, 25.96], [-8.37, -5.36, 25.08], [-4.34, -5.27, 25.08], [-2.39, -7.02, 24.77], [-1.31, -2.95, 24.77], [-6.34, -4.93, 23.86], [-8.57, -7.45, 23.87], [-8.87, -4.38, 22.95], [-3.59, -5.95, 22.94], [-9.77, -6.41, 22.06], [-5.69, -6.37, 22.02], [-6.81, -3.94, 21.8], [-2.64, -4.04, 21.74], [-7.69, -5.98, 20.88], [-9.92, -8.49, 20.88], [-1.97, -5.47, 19.89], [-7.72, -2.9, 19.79], [-5.93, -3.22, 18.23], [-7.05, -7.38, 18.96], [-8.07, -4.96, 18.8], [-3.94, -4.94, 18.74], [-9.15, -6.81, 17.95], [-6.04, -5.52, 17.88], [-8.2, -10.61, 28.91], [-6.11, -7.88, 28.9], [-4.06, -8.42, 28.01], [-5.1, -12.55, 28.04], [-6.2, -10.03, 27.81], [-5.08, -6.02, 27.79], [-7.09, -12.08, 26.96], [-4.15, -10.54, 26.97], [-4.46, -7.42, 25.96], [-7.35, -9.06, 25.96], [-5.28, -9.48, 25.08], [-9.49, -9.38, 25.08], [-7.54, -11.14, 24.77], [-6.46, -7.07, 24.77], [-3.25, -9.04, 23.86], [-5.48, -11.57, 23.87], [-5.79, -8.52, 22.94], [-8.7, -10.09, 22.94], [-6.66, -10.54, 21.99], [-10.81, -10.5, 22.05], [-3.74, -8.06, 21.73], [-7.78, -8.14, 21.72], [-4.57, -10.11, 20.88], [-6.77, -12.63, 20.75], [-7.07, -9.54, 19.82], [-4.92, -6.96, 19.84], [-2.87, -7.5, 18.99], [-3.93, -11.52, 18.96], [-4.94, -9.08, 18.8], [-9.06, -9.03, 18.78], [-5.98, -11.0, 17.92], [-2.88, -9.68, 17.95], [-5.11, -14.73, 28.91], [-3.02, -12.0, 28.9], [-9.2, -12.54, 28.01], [-6.13, -0.2, 28.04], [-11.35, -14.15, 27.81], [-10.22, -10.14, 27.79], [-12.24, -16.2, 26.96], [-9.3, -14.66, 26.97], [-9.61, -11.54, 25.96], [-4.26, -13.17, 25.96], [-10.43, -13.59, 25.08], [-6.4, -13.5, 25.08], [-4.45, -15.26, 24.77], [-3.37, -11.19, 24.77], [-8.4, -13.16, 23.86], [-10.63, -15.69, 23.87], [-10.91, -12.65, 22.93], [-5.59, -14.2, 22.94], [-11.81, -14.66, 21.96], [-7.68, -14.6, 22.02], [-8.83, -12.19, 21.71], [-4.67, -12.26, 21.71], [-9.72, -14.22, 20.92], [-7.84, -0.25, 20.67], [-4.04, -13.68, 19.78], [-10.0, -11.06, 19.87], [-7.98, -11.62, 18.93], [-9.03, -15.67, 19.14], [-10.13, -13.15, 18.89], [-5.96, -13.26, 18.48], [-10.92, -15.13, 17.92], [-8.15, -13.9, 18.01], [-6.14, -2.37, 28.91], [-8.17, -16.12, 28.9], [-2.0, -0.19, 28.01], [-3.04, -4.31, 28.04], [-4.14, -1.79, 27.81], [-7.14, -14.25, 27.79], [-5.03, -3.85, 26.96], [-2.09, -2.31, 26.97], [-6.52, -15.66, 25.96], [-5.29, -0.82, 25.96], [-3.23, -1.24, 25.08], [-7.43, -1.15, 25.08], [-5.48, -2.9, 24.77], [-8.52, -15.31, 24.77], [-1.19, -0.81, 23.86], [-3.42, -3.34, 23.87], [-3.74, -0.27, 22.94], [-6.69, -1.82, 22.94], [-4.65, -2.3, 22.04], [-8.73, -2.25, 21.92], [-5.75, -16.31, 21.74], [-9.85, -16.39, 21.7], [-2.58, -1.86, 21.0], [-4.81, -4.34, 20.81], [-5.1, -1.4, 19.81], [-6.81, -15.17, 19.86], [-4.85, -15.71, 18.69], [-1.76, -3.27, 19.28], [-2.9, -0.8, 18.98], [-7.0, -0.91, 18.44], [-3.63, -2.73, 18.02], [-1.01, -1.51, 17.93]], "largest_force_eV_per_A": 0.014}, "notes_on_the_results": {"warnings": ["TbAs has few states at its Fermi level, which its faces, strain or doping can therefore move, and it's calculated without spin–orbit coupling."]}, "run_times": ["structure search with the learned potential PET-MAD and D3 (192 atoms): 321 s on 16 vCPUs (AMD EPYC).", "r²SCAN+rVV10 relaxation of a slab in our DFT code, 3 runs (64 to 192 atoms): 22 to 727 s each on 16 vCPUs (AMD EPYC, Intel Xeon).", "r²SCAN+rVV10 single point of a slab in our DFT code (192 atoms): 352 s on 60 vCPUs (Intel Xeon).", "r²SCAN+rVV10 single point of a slab in our DFT code, 2 runs (64 to 128 atoms): 61 to 243 s each on 16 vCPUs (AMD EPYC)."]}